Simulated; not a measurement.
{"formula": "Eu2Pb", "space_group": "Pnma", "property": "band gap", "method": {"name": "HSE06, without phonons or spin–orbit coupling", "program": "dft", "known_error": "In our tests HSE06 closed several narrow gaps, of up to 0.3 eV, and an optical one of 0.75 eV. A zero can also be false where the real crystal has a lower symmetry."}, "notes": ["The remaining notes are on the crystal's structure and ground state.", "r²SCAN puts Eu's filled 4f levels too high, which narrows the gap of a compound of divalent Eu or closes it, and its volume can be 5% too small.", "r²SCAN can choose the wrong magnetic order in a metal."], "caution": "The crystal's structure or ground state is in some doubt; see the notes after the results.", "values": {"band_gap_eV": 0.0}, "structure": {"cell": {"a": 7.462, "b": 5.519, "c": 9.945}, "sites": [["Eu", "4c", 0.0114, 0.25, 0.2151], ["Eu", "4c", 0.2033, 0.25, 0.5842], ["Pb", "4c", 0.2426, 0.25, 0.9112]], "relaxed_in": "r²SCAN", "starting_structure": "a calculated one from the Open Quantum Materials Database"}, "ground_state": {"method": "r²SCAN", "program": "dft", "energy_above_hull_meV_per_atom": 0, "band_gap_eV": 0.0, "band_gap_with_spin_orbit_eV": 0.0, "magnetic_order": "antiferromagnetic"}, "notes_on_the_results": {"notes": ["The valence and conduction bands overlap, by at least 0.39 eV.", "The remaining notes are on the crystal's structure and ground state.", "Spin–orbit coupling takes the ground state's density of states at the Fermi level from 0.12 to 0.52 per eV per atom. So large a change may come from a sharp peak, and is then unreliable."]}, "run_times": {"this_property": ["HSE06 single point with band energies (12 atoms, 54 k-points, bands at 10 k-points, spin-polarised): 2.5 min on 32 vCPUs (AMD EPYC).", "PBEsol+U single point, 2 runs (12 atoms, 8 k-points, spin-polarised): 21 s each on 4 vCPUs (AMD EPYC).", "PBEsol+U search for the lowest filling of the orbitals (12 atoms, 8 k-points, spin-polarised, light settings): 96 s on 4 vCPUs (AMD EPYC).", "HSE06 single point with band energies (12 atoms, 54 k-points, bands at 10 k-points, spin-polarised): 18 min on 32 vCPUs (AMD EPYC).", "Together these used 11 vCPU-hours."]}}